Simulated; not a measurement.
{"formula": "VO(SeO4)", "space_group": "C2/c", "property": "a calculation that gave no result", "of": {"calculation": "magnetocrystalline anisotropy", "settings": {"functional": "r2SCAN", "self-consistent": false}}, "method": {"name": "magnetocrystalline anisotropy, for the crystal as relaxed in r²SCAN", "program": "dft"}, "notes": ["The remaining notes are on the crystal's structure and ground state.", "r²SCAN can choose the wrong magnetic order, or give one to a crystal that really has none."], "caution": "The crystal's structure or ground state is in some doubt; see the notes after the results.", "structure": {"cell": {"a": 7.436, "b": 7.559, "c": 7.055, "beta": 118.76}, "sites": [["V", "4a", 0, 0, 0], ["Se", "4e", 0, 0.3802, 0.25], ["O", "4e", 0, 0.9546, 0.25], ["O", "8f", 0.0149, 0.2602, 0.4523], ["O", "8f", 0.1955, 0.4832, 0.8413]], "relaxed_in": "r²SCAN", "starting_structure": "a calculated one from the Alexandria database"}, "ground_state": {"method": "r²SCAN", "program": "dft", "energy_above_hull_meV_per_atom": 124, "magnetic_order": "antiferromagnetic"}, "notes_on_the_results": {"notes": ["The anisotropy is not settled, since second variation couldn't be solved, and self-consistent runs alone aren't made for an order of so low a symmetry. The finest k-mesh has 48 points, with a smearing of 0.05 eV.", "The remaining notes are on the crystal's structure and ground state.", "Another structure of this formula, one built by analogy with a form of VSO₅, in space group Pnma, lies 27 meV per atom below the crystal.", "Without a U, the gap in r²SCAN of a compound with moments on an open d shell can be several times too narrow."]}, "run_times": {"this_calculation": ["r²SCAN single point with force-theorem magnetic anisotropy, stopped by an error (28 atoms, 48 k-points, spin-polarised): 50 s on 16 vCPUs (AMD EPYC).", "r²SCAN single point (28 atoms, 48 k-points, spin-polarised): 21 s on 16 vCPUs (AMD EPYC).", "pymatgen, Ewald sums of magnetic dipoles: 1 s on 4 vCPUs (AMD EPYC).", "Together these used 19 vCPU-minutes."]}}